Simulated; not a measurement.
{"formula": "Ca2CuF8", "space_group": "C2/m", "property": "phonon spectrum", "method": {"name": "harmonic phonons by finite displacements in r²SCAN", "program": "Our DFT code for the forces and phonopy 4.13 for the interpolation, with our own scripts for the force constants and sums", "known_error": "In our tests of r²SCAN, 11 of 136 crystals with a measured structure had an imaginary mode, and in 7 crystals whose lowest mode was at 20i to 73i cm⁻¹, VASP's lay within 9 cm⁻¹ of it."}, "notes": ["The force constants are from frozen waves at 6 distinct wavevectors, on a superlattice that is at least 8 Å across.", "The zone's boundary is listed only where a wave doubles the cell.", "The dispersion's lines are in the reciprocal axes of the conventional cell, and run from Γ up to the wave that doubles the primitive cell. A point with * is interpolated, which is least sure for the lowest branches, and can make a real mode imaginary. On a superlattice under 10 Å across, a low mode with * can be off by half or more, as one was in our test of HfVGe. Without the LO–TO splitting, its longitudinal modes may be too low at ζ = 0, and any interpolated point is less sure.", "A negative frequency is an imaginary one.", "Wavevectors q are in the reciprocal axes of the conventional cell.", "The remaining notes are on the crystal's structure and ground state.", "r²SCAN can choose the wrong magnetic order, or give one to a crystal that really has none."], "caution": "Some of these results are doubtful; see the notes after them.", "structure": {"cell": {"a": 9.458, "b": 7.185, "c": 4.435, "beta": 110.17}, "sites": [["Ca", "4i", 0.3409, 0, 0.6407], ["Cu", "2a", 0, 0, 0], ["F", "4i", 0.1124, 0, 0.7626], ["F", "4i", 0.4082, 0, 0.1903], ["F", "8j", 0.1301, 0.177, 0.2621]], "relaxed_in": "r²SCAN", "starting_structure": "a calculated one from the Alexandria database"}, "values": {"has_imaginary_modes": true, "most_imaginary_frequency_cm-1": -49, "most_imaginary_at": "q = (0, 0, 1/2)", "highest_frequency_cm-1": 709, "optical_frequencies_at_gamma_cm-1": [59, 111, 118, 130, 151, 175, 175, 180, 202, 218, 222, 250, 252, 256, 261, 289, 293, 298, 302, 305, 306, 328, 347, 363, 375, 476, 490, 499, 571, 702], "frequencies_at_zone_boundary_cm-1": {"q = (0, 0, 1/2)": [-49, 75, 107, 122, 126, 127, 155, 155, 177, 177, 183, 203, 217, 246, 251, 252, 261, 263, 269, 274, 287, 291, 308, 309, 340, 352, 380, 383, 472, 507, 539, 573, 708], "q = (1/2, 1/2, 1/2)": [-37, 91, 119, 126, 130, 133, 150, 164, 173, 185, 188, 202, 216, 240, 243, 255, 262, 267, 278, 283, 285, 302, 302, 323, 328, 349, 381, 396, 480, 491, 522, 572, 708], "q = (1, 0, 1/2)": [-37, 17, 113, 129, 130, 136, 150, 169, 175, 177, 191, 219, 222, 243, 252, 261, 261, 262, 273, 290, 296, 300, 303, 312, 320, 360, 380, 387, 481, 492, 499, 571, 709], "q = (1, 0, 0)": [51, 72, 78, 85, 93, 97, 133, 153, 153, 170, 178, 181, 218, 231, 241, 245, 250, 260, 265, 300, 306, 306, 309, 327, 343, 348, 361, 361, 479, 508, 541, 571, 705], "q = (1/2, 1/2, 0)": [60, 61, 89, 97, 116, 116, 133, 140, 158, 169, 181, 184, 218, 222, 236, 248, 250, 266, 282, 300, 301, 309, 310, 321, 334, 355, 363, 403, 487, 490, 528, 571, 705]}, "dispersion_cm-1": {"(ζ, 0, 0)": {"ζ = 0": [0, 0, 0, 59, 111, 118, 130, 151, 175, 175, 180, 202, 218, 222, 250, 252, 256, 261, 289, 293, 297, 302, 305, 306, 328, 347, 363, 375, 476, 490, 499, 571, 702], "ζ = 1/2*": [48, 59, 67, 90, 111, 119, 119, 138, 154, 154, 178, 198, 219, 224, 237, 245, 249, 258, 288, 292, 303, 309, 311, 318, 332, 351, 362, 371, 481, 494, 524, 571, 703], "ζ = 1": [51, 72, 78, 85, 93, 97, 133, 153, 153, 170, 178, 181, 218, 231, 241, 245, 250, 260, 265, 300, 306, 306, 309, 327, 343, 348, 361, 361, 479, 508, 541, 571, 705]}, "(0, ζ, 0)": {"ζ = 0": [0, 0, 0, 59, 111, 118, 130, 151, 175, 175, 180, 202, 218, 222, 250, 252, 256, 261, 289, 293, 297, 302, 305, 306, 328, 347, 363, 375, 476, 490, 499, 571, 702], "ζ = 1/4*": [-8, 22, 61, 66, 109, 120, 128, 153, 169, 174, 186, 207, 212, 221, 247, 252, 256, 267, 293, 294, 299, 300, 306, 310, 335, 346, 363, 387, 477, 499, 501, 572, 703], "ζ = 1/2*": [16, 45, 66, 102, 109, 118, 128, 155, 165, 176, 184, 203, 214, 221, 241, 247, 250, 276, 286, 298, 301, 307, 309, 313, 343, 346, 362, 393, 484, 510, 514, 572, 705], "ζ = 1": [51, 72, 78, 85, 93, 97, 133, 153, 153, 170, 178, 181, 218, 231, 241, 245, 250, 260, 265, 300, 306, 306, 309, 327, 343, 348, 361, 361, 479, 508, 541, 571, 705]}, "(0, 0, ζ)": {"ζ = 0": [0, 0, 0, 59, 111, 118, 130, 151, 175, 175, 180, 202, 218, 222, 250, 252, 256, 261, 289, 293, 297, 302, 305, 306, 328, 347, 363, 375, 476, 490, 499, 571, 702], "ζ = 1/4*": [17, 52, 73, 115, 116, 127, 140, 153, 164, 171, 198, 217, 218, 227, 236, 248, 263, 264, 278, 279, 293, 296, 305, 321, 329, 349, 359, 386, 476, 493, 522, 574, 704], "ζ = 1/2": [-49, 75, 107, 122, 126, 127, 155, 155, 177, 177, 183, 203, 217, 246, 251, 252, 261, 263, 269, 274, 287, 291, 308, 309, 340, 352, 380, 383, 472, 507, 539, 573, 708]}}, "density_of_states": {"bin_width_cm-1": 40, "percent_of_modes": [1, 4, 7, 12, 9, 9, 13, 15, 8, 5, 0, 2, 6, 2, 3, 0, 0, 3], "percent_imaginary": 1.2}, "mean_frequency_cm-1": null, "zero_point_energy_meV_per_atom": null, "vibrational_entropy_J_per_K_mol_atoms": null, "isochoric_heat_capacity_J_per_K_mol_atoms": null}, "ground_state": {"method": "r²SCAN", "program": "our DFT code", "energy_above_hull_meV_per_atom": 40, "magnetic_order": "antiferromagnetic"}, "notes_on_the_results": {"notes": ["Those differ slightly, which adds to the error of any difference between the runs, and can by itself fail a check.", "No Born charges could be had, so the LO–TO splitting is left out near Γ, and the top of each band of modes may be too low. So may the highest frequency, and any gap between the bands may be too wide or not be real.", "There are imaginary modes at 3 of the 6 wavevectors that were calculated. The lowest calculated mode is 49i cm⁻¹ at q = (0, 0, 1/2). It has 99% of its kinetic energy on F. F moves furthest. So the crystal would distort at 0 K, unless zero-point motion prevents it. Heat can make such a structure stable, which harmonic phonons can't show.", "The sums over the modes don't count as values, since they need every mode to be real. With every imaginary mode, which is 1.2% of all, taken as a real one of the same size, the sums over the zone give a mean frequency of 274 cm⁻¹, a zero-point energy of 51.0 meV per atom, and at 298 K an entropy of 24.5 and a heat capacity of 21.1 J/(K·mol of atoms). The lowest gap in the spectrum runs from 403 to 472 cm⁻¹.", "The forces are those of its calculated antiferromagnetic order at 0 K.", "The remaining notes are on the crystal's structure and ground state.", "Without a U, the gap in r²SCAN of a compound with moments on an open d shell can be several times too narrow."]}, "run_times": {"this_property": ["Our DFT code, r²SCAN single point, 92 runs (spin-polarised): from 53 s (22 atoms, 240 k-points) to 5.5 min (44 atoms, 120 k-points) on 16 vCPUs (AMD EPYC), summing to 3.0 h.", "Our DFT code, PBEsol+U single point, 11 runs (22 atoms, spin-polarised): from 14 s to 36 s (both of those: 45 k-points) on 4 vCPUs (AMD EPYC), summing to 3.9 min.", "Our DFT code, PBEsol+U single point (22 atoms, 360 k-points, spin-polarised): 46 s on 16 vCPUs (AMD EPYC).", "Our DFT code, PBEsol+U search for the lowest filling of the orbitals, 2 runs (22 atoms, 12 k-points, spin-polarised, light settings): 14 s to 2.0 min each on 4 vCPUs (AMD EPYC).", "Our DFT code, PBEsol+U relaxation, 2 runs (22 atoms, spin-polarised): 42 s (144 k-points, 10 steps) and 1.8 min (360 k-points, 9 steps) on 16 vCPUs (AMD EPYC).", "Our DFT code, PBEsol+U single point (22 atoms, 24 k-points, spin-polarised, light settings): 27 s on 4 vCPUs (AMD EPYC).", "Our DFT code, PBEsol+U single point with band energies, 2 runs (22 atoms, 360 k-points, spin-polarised): 29 s (bands at 25 k-points) and 63 s (bands at 236 k-points) on 16 vCPUs (AMD EPYC).", "phonopy, phonon spectrum and thermal properties from given force constants (11 atoms): 1 s on 4 vCPUs (AMD EPYC).", "phonopy, phonon density of states from given force constants (11 atoms): 1 s on 4 vCPUs (AMD EPYC).", "phonopy, phonon dispersion from given force constants (11 atoms): 2 s on 4 vCPUs (AMD EPYC).", "Together these used 50 vCPU-hours."]}}